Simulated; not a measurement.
{"material": "AlN with La on 33.3% of the cation sites, as a (0001) film at 0% biaxial strain", "series": ["AlN with 16 X on cation sites, in a cell of 48 formula units, as a film at 0% strain: the element X changes", "AlN with n La on cation sites, in a cell of 48 formula units, as a film at 0% strain: the number n changes", "AlN with 16 La on cation sites, in a cell of 48 formula units, as a film: the strain changes"], "method": "Plane-wave PAW DFT in our DFT code, with static nuclei, in a neutral periodic cell of 48 formula units, Al32La16N48. Structures were searched with the learned potential PET-MAD, which also proposed the steps, and relaxed on r²SCAN+rVV10's forces at the k-point (¼, ¼, ¼). Values in r²SCAN, PBEsol and LDA are each relaxed again in that functional, on its own lattice, and HSE06's are single points on the r²SCAN+rVV10 structures. Energies, gaps and charges are taken on four k-points that include Γ, after a search for lower electronic states, which also tries spin in the main method, and in the others if the gap is narrow. A gap is between the last filled and the first empty level there, a defect's included. The smooth cutoff is centred at 570 eV, or 510 eV in HSE06. The film is a bulk cell with no surfaces, whose plane is held at this strain from the same composition's stress-free wurtzite phase (positive is tensile). Its height is free. The cations are in one fixed quasi-random arrangement. Coordinations are Hoppe's effective ones, with their weighted bond lengths. The dopants' and vacancies' sites aren't searched again in the reversed state, so it can differ in energy.", "known_errors": ["The checks against measurements give mean differences, for r²SCAN+rVV10 unless another method is named. Our marks were set beforehand. A value's is in brackets, and changes between compositions or stresses have to be within 50% of their size, with 80% going the right way.", "The polarisation, against the remanent one of AlScN, AlBN, AlYN, AlGdN, GaScN and ZnMgO films: 7% off on 15 values (mark 10%); the changes are 37% off; 6 of 6 go the right way. This met our marks.", "The steepest slope of a uniform reversal's energy against its polarisation, in stress-free cells, against alloy films' coercive fields: 4.0 times as large on 9 values (mark 50%). This missed our marks. In clamped AlScN it's 6 times. Films switch by nuclei and moving walls.", "That slope's relative changes, against those of coercive fields: the changes are 39% off; 12 of 14 go the right way. This met our marks.", "Barriers have no measured values. Other dopants weren't checked, nor the effects of vacancies.", "VASP's r²SCAN+rVV10 differs by 1% on 6 barriers (of 228 meV per formula unit on average).", "In undoped crystals, on 24 barriers (of 409 meV per formula unit on average), the differences from the RPA are 3% for r²SCAN+rVV10, 4% for r²SCAN, 8% for PBEsol, 4% for LDA and 2% for HSE06.", "The free path is searched twice, the second time harder, and the lower sound one is kept. ", "Our DFT code warns that the Berry phases' mesh is coarse, but 2×2×4 k-points changed 7 polarisations by 0.2% at most.", "Another quasi-random arrangement of the dopants changed 12 uniform barriers by 4% on average, and 19 meV per formula unit at most."], "starting_state": {"r²SCAN+rVV10": {"a_A": 3.377, "c_A": 5.401, "c_over_a": 1.599, "mean_u": 0.383, "least_and_most_buckling_of_a_column_A": [0.2, 0.9], "volume_per_cation_site_A3": 26.68, "by_element": {"Al": {"coordination": 3.9, "bond_A": 1.93, "bader_charge_e": 2.47}, "La": {"coordination": 4.0, "bond_A": 2.372, "bader_charge_e": 1.79}, "N": {"coordination": 3.0, "bond_A": 1.955, "bader_charge_e": -2.24}}, "mean_stress_in_the_plane_GPa": 0.0}, "gap_eV": {"r²SCAN+rVV10": 2.14, "HSE06": 2.9}}, "uniform_reversal": {"by the layered hexagonal structure": {"motion": "Each buckled layer flattens, and buckles the other way.", "no_band_to_a_reversed_state": "In r²SCAN+rVV10 the reversed state had 1 of its 24 columns turn back. It ended with a mean buckling of 0.6 Å the reversed way, 0 columns flat, and its atoms 0.40 Å rms sideways from their sites."}}, "run_times": ["relaxations in our DFT code, with steps from PET-MAD, with no result as it ran out of memory: 216 s on 8 vCPUs (Intel Xeon).", "one route's r²SCAN+rVV10 relaxations and elastic bands in our DFT code, with starts and steps from PET-MAD (96 atoms): 597 s on 16 vCPUs (AMD EPYC).", "r²SCAN+rVV10 single points in our DFT code, with a search for lower electronic states and Bader charges (96 atoms): 325 s on 8 vCPUs (Intel Xeon).", "the phases, bands and saddle relaxed again in r²SCAN, in our DFT code, with steps from PET-MAD (96 atoms): 522 s on 8 vCPUs (Intel Xeon).", "r²SCAN single points in our DFT code, with a search for lower electronic states (96 atoms): 39 s on 8 vCPUs (Intel Xeon).", "the phases, bands and saddle relaxed again in PBEsol, in our DFT code, with steps from PET-MAD (96 atoms): 301 s on 8 vCPUs (Intel Xeon).", "PBEsol single points in our DFT code, with a search for lower electronic states (96 atoms): 25 s on 8 vCPUs (Intel Xeon).", "the phases, bands and saddle relaxed again in LDA, in our DFT code, with steps from PET-MAD (96 atoms): 287 s on 8 vCPUs (Intel Xeon).", "LDA single points in our DFT code, with a search for lower electronic states (96 atoms): 17 s on 8 vCPUs (AMD EPYC).", "HSE06 single points in our DFT code, with a search for lower electronic states (96 atoms): 303 s on 16 vCPUs (Intel Xeon)."]}